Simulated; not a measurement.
{"formula": "GaAl7O12", "space_group": "R-3", "property": "lattice thermal conductivity", "of": {"temperature_K": 600}, "method": {"name": "the phonons' Boltzmann equation with three-phonon, four-phonon and isotope scattering, and wave-like tunnelling between branches, on forces from r²SCAN", "program": "The DFT code, phono3py 4.13 and FourPhonon 1.3, with our own scripts for the force constants", "known_error": "In our test of r²SCAN near 300 K on 44 crystals that are bonded in three dimensions, it lay typically 13% above single crystals' measured values and 50% above polycrystals', and one in ten was off by a factor of 2."}, "notes": ["The conductivity is the ordered model's. Scattering by disorder is left out, so the disordered alloy's may be several times lower, above all where it mixes unlike masses.", "The conductivity is a mean over directions, for the perfect lattice as it is at 0 K, whether or not that survives to this temperature.", "The force constants were fitted to the forces in 48 randomly displaced supercells, with Born charges found by perturbation theory with r²SCAN.", "The strongest bonds set the cubic forces' share, which says little of a loosely held atom.", "The carriers' medians are weighted by the heat that each mode carries, and that of the free path needn't be the product of the other two. These medians follow whichever modes still carry the heat, so more scattering can raise them.", "Branches are counted from the lowest at each wavevector.", "The phonons' mesh has 225 wavevectors, and a listed mode's share of the heat is that of all its equivalent wavevectors together. The modes nearest Γ also stand for the longer waves that the mesh misses, so their shares, and those of the lowest frequencies, depend on the mesh.", "Tunnelling between branches is in the conductivity, and is left out of the shares of the heat and of the medians. Tunnelling isn't calculated again for any figure in grains, with one isotope or without four-phonon scattering.", "The grains' walls are taken to scatter every phonon.", "This cell is nearly made up of copies of a smaller one, whose branches it folds together, so tunnelling's share isn't settled. In our test, on structures that a learned potential relaxed and with its forces, practically pure MgO, Si and AlN in cells of 16 to 64 atoms got 11 to 25% less conductivity than in their own cells, and up to 22% of it counted as tunnelling, against under 1%.", "Wavevectors q are in the reciprocal axes of the conventional cell.", "The remaining notes are on the crystal's structure and ground state.", "The gap in r²SCAN is typically 20 to 30% too narrow, by our tests."], "structure": {"cell": {"a": 9.575, "c": 13.056}, "sites": [["Ga", "6c", 0, 0, 0.1435], ["Al", "6c", 0, 0, 0.3511], ["Al", "18f", 0.0017, 0.5011, 0.1475], ["Al", "18f", 0.0024, 0.5004, 0.3514], ["O", "18f", 0.0005, 0.347, 0.7513], ["O", "18f", 0.0025, 0.1565, 0.2523], ["O", "18f", 0.0138, 0.179, 0.5833], ["O", "18f", 0.0139, 0.8276, 0.0815]], "relaxed_in": "r²SCAN", "starting_structure": "an ordered model of a disordered alloy, made by putting other elements into a structure from the Materials Project or the Crystallography Open Database and relaxing it with the learned potential PET-OMat"}, "values": {"conductivity_W_per_m_K": 9.1, "conductivity_by_axis_W_per_m_K": {"a": 8.8, "b": 8.8, "c": 9.5}, "isotopically_pure_conductivity_W_per_m_K": 9.1, "conductivity_in_100_nm_grains_W_per_m_K": 6.6, "lattice_thermal_diffusivity_mm2_per_s": 2.1, "isochoric_heat_capacity_MJ_per_m3_K": 4.24, "heat_carriers": {"median_free_path_nm": 33, "median_speed_km_per_s": 5.7, "median_lifetime_ps": 5.3, "percent_of_heat_capacity_that_carries_half_the_heat": 0.33}, "frequency_below_which_heat_is_carried_cm-1": {"50%": 101, "90%": 393}, "percent_of_heat_by_frequency_cm-1": {"0 to 100": 50, "100 to 200": 31, "200 to 300": 5, "300 to 400": 4, "400 to 500": 4, "500 to 600": 3, "over 600": 2}, "percent_of_heat_by_branch": {"1": 17, "2": 34, "3": 27, "4": 3, "5": 0, "6": 0, "7 to 120": 19}, "modes_that_carry_the_most_heat": [{"branch": 3, "at": "q = (1/5, 0, 0)", "equivalent_wavevectors": 6, "frequency_cm-1": 84, "speed_km_per_s": 10, "lifetime_ps": 12, "percent_of_heat": 9.5}, {"branch": 2, "at": "q = (0, 1/5, 1/3)", "equivalent_wavevectors": 6, "frequency_cm-1": 75, "speed_km_per_s": 6.2, "lifetime_ps": 24, "percent_of_heat": 6.6}, {"branch": 3, "at": "q = (0, 0, 1/3)", "equivalent_wavevectors": 2, "frequency_cm-1": 88, "speed_km_per_s": 10, "lifetime_ps": 18, "percent_of_heat": 5.7}, {"branch": 2, "at": "q = (1/5, 0, 0)", "equivalent_wavevectors": 6, "frequency_cm-1": 49, "speed_km_per_s": 6.1, "lifetime_ps": 19, "percent_of_heat": 5.4}, {"branch": 2, "at": "q = (1/5, 0, 1/3)", "equivalent_wavevectors": 6, "frequency_cm-1": 74, "speed_km_per_s": 6.1, "lifetime_ps": 19, "percent_of_heat": 5.0}, {"branch": 3, "at": "q = (0, 1/5, 1/3)", "equivalent_wavevectors": 6, "frequency_cm-1": 118, "speed_km_per_s": 9.6, "lifetime_ps": 4.6, "percent_of_heat": 2.9}, {"branch": 1, "at": "q = (1/5, 0, 0)", "equivalent_wavevectors": 6, "frequency_cm-1": 45, "speed_km_per_s": 5.6, "lifetime_ps": 12, "percent_of_heat": 2.8}, {"branch": 1, "at": "q = (1/5, 0, 1/3)", "equivalent_wavevectors": 6, "frequency_cm-1": 73, "speed_km_per_s": 6.1, "lifetime_ps": 9.7, "percent_of_heat": 2.5}], "heat_capacity_weighted_anharmonic_linewidth_percent_of_frequency": 2.1, "cubic_forces_at_classical_thermal_displacements_percent_of_harmonic": 15, "four_phonon_percent_of_heat_carrying_phonons_scattering": 5, "tunnelling_percent_of_conductivity": null}, "ground_state": {"method": "r²SCAN", "program": "dft", "energy_above_hull_meV_per_atom": 8, "magnetic_order": "none"}, "notes_on_the_results": {"notes": ["The conductivity would be 5% higher without four-phonon scattering, and unchanged in the relaxation-time approximation.", "Our own correction for the longest sound waves, which phono3py's mesh samples poorly, gives 15% of the conductivity.", "A separate calculation of its harmonic spectrum, by frozen waves, found no imaginary mode at its own wavevectors."]}, "run_times": {"this_property": ["Drawing of randomly displaced supercells: 5 s on 4 vCPUs (Intel Xeon).", "r²SCAN single point, 52 runs: from 8 s (120 atoms, 4 k-points) to 41 s (200 atoms, 2×2×2 k-mesh) on 16 vCPUs, summing to 15 min.", "r²SCAN DFPT permittivity and Born charges with their ground state (40 atoms, 32 k-points, 32-point k-mesh for the density and further k-points of its own for the field's response): 16 s on 16 vCPUs (AMD EPYC).", "phono3py and FourPhonon, phonon Boltzmann transport with three-phonon scattering and randomly sampled four-phonon processes, after a fit of force constants to given forces (40 atoms, 225 three-phonon q-points): 14 min on 16 vCPUs (AMD EPYC).", "Together these used 8.0 vCPU-hours."]}}